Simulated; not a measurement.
{"formula": "Rb2ZrF6", "space_group": "P-3m1", "property": "effective masses", "method": {"name": "r²SCAN without spin–orbit coupling or phonons, as the bare bands' conductivity masses, averaged over each edge's carriers at 300 K", "program": "The DFT code and BoltzTraP2 26.3.1"}, "notes": ["A carrier's mass is the harmonic mean over directions.", "The distance to the next band is the least at one k-point, among the states within 0.1 eV of the edge.", "A density-of-states mass gives the effective density of states at 300 K, and can lie under the conductivity mass where a band isn't parabolic.", "Coordinates of k are in the reciprocal axes of the conventional cell.", "The remaining notes are on the crystal's structure and ground state.", "The gap of a halide in r²SCAN is typically 25 to 35% too narrow, by our tests."], "caution": "Some of these results are doubtful; see the notes after them.", "structure": {"cell": {"a": 6.124, "c": 4.766}, "sites": [["Rb", "2d", "1/3", "2/3", 0.3019], ["Zr", "1a", 0, 0, 0], ["F", "6i", 0.1592, 0.8408, 0.7691]], "relaxed_in": "r²SCAN", "starting_structure": "a measured one from the Crystallography Open Database"}, "values": {"electron_mass_mₑ": 7.5, "electron_masses_by_direction_mₑ": {"in the ab plane": 13, "along c": 4.1}, "electron_density_of_states_mass_mₑ": 6.3, "effective_density_of_conduction_states_at_300_K_per_cm3": 4e+20, "conduction_bottom_at": "Γ", "distance_to_the_next_conduction_band_eV": 0.04, "hole_mass_mₑ": 14, "hole_masses_by_direction_mₑ": {"in the ab plane": 20, "along c": 8.9}, "hole_density_of_states_mass_mₑ": 29, "effective_density_of_valence_states_at_300_K_per_cm3": 4e+21, "valence_top_at": "near k = (0, 0.28, 0.33)", "distance_to_the_next_valence_band_eV": 0.0}, "ground_state": {"method": "r²SCAN", "program": "dft", "energy_above_hull_meV_per_atom": 0, "magnetic_order": "none"}, "notes_on_the_results": {"notes": ["The valence band comes within 0.02 eV of its top at Γ too."], "on_the_method": {"known_error": "We have no test on bands as narrow as its electrons' and holes', whose masses depend strongly on the functional, and whose real carriers often hop as small polarons."}}, "run_times": {"this_property": ["r²SCAN single point with band energies, 2 runs (9 atoms, 80 k-points): 6 s (bands at 1 k-point) and 10 s (bands at 53 k-points) on 4 vCPUs (AMD EPYC).", "r²SCAN single point with band energies, 3 runs (9 atoms, 80 k-points): from 6 s (bands at 227 k-points) to 12 s (bands at 320 k-points) on 16 vCPUs (AMD EPYC), summing to 28 s.", "BoltzTraP2, band interpolation and Boltzmann transport (9 atoms, 10 bands, 244 irreducible k-points): 8 s on 4 vCPUs (AMD EPYC).", "Together these used 9.1 vCPU-minutes."]}}